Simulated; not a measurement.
{"formula": "C10H11N3O2", "space_group": "P-1", "property": "band gap", "method": {"name": "HSE06, without phonons or spin–orbit coupling, but for the values that name the coupling", "program": "dft", "known_error": ""}, "notes": ["Coordinates of k are in the reciprocal axes of the conventional cell."], "structure": {"cell": {"a": 7.321, "b": 7.83, "c": 8.922, "alpha": 109.65, "beta": 94.86, "gamma": 90.68}, "sites": [["C", "2i", -0.0075, 0.1988, 0.4276], ["C", "2i", 0.0815, 0.1749, 0.2875], ["C", "2i", 0.1047, 0.3226, 0.2324], ["C", "2i", 0.1443, 0.007, 0.2023], ["C", "2i", 0.1846, 0.3, 0.0944], ["C", "2i", 0.2256, 0.9832, 0.0616], ["C", "2i", 0.2462, 0.129, 0.0006], ["C", "2i", 0.3318, 0.2579, 0.7978], ["C", "2i", 0.4153, 0.1874, 0.6398], ["C", "2i", 0.4509, 0.3383, 0.5733], ["H", "2i", 0.0588, 0.4552, 0.2998], ["H", "2i", 0.1291, 0.8924, 0.2429], ["H", "2i", 0.2005, 0.4146, 0.0543], ["H", "2i", 0.1954, 0.3088, 0.7808], ["H", "2i", 0.3237, 0.0798, 0.5556], ["H", "2i", 0.3263, 0.4104, 0.5623], ["H", "2i", 0.3527, -0.0143, 0.7991], ["H", "2i", 0.4166, 0.3712, 0.8821], ["H", "2i", 0.447, 0.562, 0.3479], ["H", "2i", 0.4551, 0.8746, 0.3422], ["H", "2i", 0.4981, 0.7145, 0.5444], ["O", "2i", 0.2616, 0.6854, 0.0392], ["O", "2i", 0.347, 0.7722, 0.8488], ["N", "2i", 0.0813, 0.7786, 0.4577], ["N", "2i", 0.2814, 0.8039, 0.9791], ["N", "2i", 0.3172, 0.112, 0.8636]], "relaxed_in": "r²SCAN+rVV10", "starting_structure": "a measured one from the Crystallography Open Database"}, "values": {"band_gap_eV": 2.54, "gap_type": "indirect", "valence_top_at": "zone-boundary point k = (0.5, 0, 0)", "conduction_bottom_at": "zone-boundary point k = (0, 0, 0.5)", "least_direct_gap_eV": 2.6, "least_direct_gap_at": "zone-boundary point k = (0.5, 0, 0)", "band_gap_with_spin_orbit_eV": 2.54}, "ground_state": {"method": "r²SCAN+rVV10", "program": "dft", "energy_above_hull_meV_per_atom": 319, "band_gap_eV": 1.82, "magnetic_order": "none"}, "notes_on_the_results": {"notes": ["Spin–orbit coupling doesn't change the gap in r²SCAN on this structure, and so is taken not to change HSE06's.", "The remaining notes are on the crystal's structure and ground state.", "Its volume ends 9% smaller than in the measured structure from which it began. The calculation leaves out thermal and zero-point expansion."]}, "run_times": {"this_property": ["HSE06 single point with band energies (52 atoms, 24 k-points, bands at 4 k-points): 55 s on 32 vCPUs (Intel Xeon).", "r²SCAN single point, 2 runs (52 atoms): 5 s (24 k-points) and 14 s (96 k-points) on 16 vCPUs (AMD EPYC).", "r²SCAN single point with band energies, 2 runs (52 atoms, 24 k-points): 11 s (bands at 44 k-points) and 16 s (bands at 107 k-points) on 16 vCPUs (AMD EPYC).", "r²SCAN+SOC single point with band energies (52 atoms, 24 k-points, with a search for the band edges over many further k-points): 19 s on 16 vCPUs (AMD EPYC).", "Together these used 47 vCPU-minutes.", "Of these, the runs added for a study of the band edges with spin–orbit coupling (methods run: r²SCAN, r²SCAN+SOC) used 17 vCPU-minutes.", "A calculation may also rest on runs that weren't added for it."]}}